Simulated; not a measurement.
{"formula": "SrCu2S2", "space_group": "Fddd", "property": "relaxed structure and formation energy", "method": {"name": "r²SCAN", "program": "dft", "known_error": "On compounds other than oxides and halides in our tests, it missed measured formation enthalpies by 0.06 eV per atom and volumes by 1.6% on average. Its competing phases and elements may have used any of our builds. Put on one zero, their energies agreed within 0.13 meV per atom in nine of ten, but about one magnetic run in fifty ended in another state."}, "notes": ["A learned potential took the relaxation's first steps, and DFT finished it. No distortion of lower symmetry was looked for, except any that an order of spins or orbitals brings, so the crystal may be unstable against one.", "The hull is built from a list of measured and predicted phases of these elements, in the same method. Most of those were relaxed by a learned potential and then loosely by DFT, which in a few left the potential's cell as it was.", "In our tests the cohesive energies of 22 transition metals missed by 0.4 eV per atom on average, and a compound carries its elements' errors in proportion.", "The formation energy is relative to fcc Sr (ferromagnetic in r²SCAN, unlike the real metal; the moments lower that metal by about 8 meV per Sr atom), fcc Cu and orthorhombic S₈.", "r²SCAN puts Cu's and Ag's filled d levels too high, so such a compound's gap is typically 0.6 to 1.1 eV too narrow, and can close."], "structure": {"origin_choice": 2, "cell": {"a": 7.797, "b": 9.627, "c": 10.077}, "sites": [["Sr", "8a", 0.125, 0.125, 0.125], ["Cu", "16f", 0.125, 0.4968, 0.125], ["S", "16g", 0.125, 0.125, 0.4177]], "relaxed_in": "r²SCAN", "before_relaxation": {"source": "a calculated one from the Alexandria database", "space_group": "Fddd", "origin_choice": 2, "cell": {"a": 7.875, "b": 9.653, "c": 10.124}, "sites": [["Sr", "8a", 0.125, 0.125, 0.125], ["Cu", "16f", 0.125, 0.4951, 0.125], ["S", "16g", 0.125, 0.125, 0.4181]]}}, "values": {"formation_energy_eV_per_atom": -1.037, "energy_above_hull_meV_per_atom": 82, "cohesive_energy_eV_per_atom": 4.14, "band_gap_eV": 1.2, "gap_is_direct": true, "least_direct_gap_eV": 1.2, "density_g_per_cm3": 4.9, "volume_Å3_per_atom": 18.91, "magnetic_order": "none", "dimensions_of_bonding": 3, "is_polar": false, "nearest_neighbours_Å": {"Cu–S": 2.32, "Sr–S": 2.95}, "neighbours": {"Sr": "6 S (2 at 2.95 and 4 at 3.13 Å) [SrS₆ octahedron, angles 79 to 103°]", "Cu": "4 S (2 at 2.32 and 2 at 2.43 Å) and 1 Cu at 2.47 Å [CuS₄ tetrahedron, angles 96 to 119°]", "S": "4 Cu (2 at 2.32 and 2 at 2.43 Å) and 3 Sr (1 at 2.95 and 2 at 3.13 Å)"}, "shortest_distances_of_other_pairs_Å": {"Sr–Cu": 3.39, "Sr–Sr": 3.99}, "lowest_mixture_of_other_formulas": [{"formula": "Cu3S2", "space_group": "P-42_1m", "share_of_atoms": 0.5, "formation_energy_eV_per_atom": -0.267, "structure_is_by_analogy": true}, {"formula": "SrS", "space_group": "Fm-3m", "share_of_atoms": 0.4, "formation_energy_eV_per_atom": -2.464, "structure_is_from": "the Materials Project"}, {"formula": "Cu", "share_of_atoms": 0.1}], "energy_above_that_mixture_meV_per_atom": 82}, "notes_on_the_results": {"notes": ["Through its 6 S, Sr shares edges with 4 Sr and 6 Cu, and corners with 4 Sr (Sr–S–Sr 164°) and 12 Cu. Through its 4 S, Cu shares edges with 3 Sr and 3 Cu, and corners with 6 Sr and 6 Cu (Cu–S–Cu 115 to 159°).", "Another structure of this formula, one built by analogy in space group Pnma, lies 71 meV per atom below the crystal. That structure has a formation energy of −1.108 eV per atom and 18.0 Å³ per atom, and is listed with 20 atoms in its primitive cell. On its own mesh of k-points, that structure's gap is 1.2 eV in r²SCAN.", "No moments survive from a start with parallel spins.", "The band gap is direct, at Γ."]}, "run_times": {"relaxation_and_ground_state": ["The learned potential PET-MAD, first guess at the structure, which DFT may not use (10 atoms): 10 s on 4 vCPUs (AMD EPYC).", "r²SCAN single point, 2 runs (10 atoms): 13 s (4×4×4 k-mesh, spin-polarised) and 13 s (6×6×6 k-mesh) on 4 vCPUs (Intel Xeon).", "r²SCAN relaxation (10 atoms, 4×4×4 k-mesh, 5 steps): 9 s on 4 vCPUs (Intel Xeon).", "r²SCAN single point with band energies, 2 runs (10 atoms, 4×4×4 k-mesh): 5 s (bands at 4 k-points) and 15 s (bands at 66 k-points) on 4 vCPUs (Intel Xeon).", "Together these used 4.3 vCPU-minutes."]}}